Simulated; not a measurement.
{"formula": "Cs3PaPu2Te6", "space_group": "C2/m", "property": "plasma frequency and Fermi velocity", "method": {"name": "r²SCAN+rVV10", "program": "The DFT code and BoltzTraP2 26.3.1", "known_error": "In our tests on 28 metals, its plasma frequencies missed the measured ones by 13% in the median and were mostly too high, most of all in the magnets Fe and FeSn, at 1.7 and 2.6 times the measured."}, "notes": ["BoltzTraP2 interpolated the bands from 355 irreducible k-points. The sums over the Fermi surface are at 300 K, without spin–orbit coupling. The plasma frequency is Drude's, unscreened. All electrons are taken to have one mean free path λ, which isn't calculated. Correlations that make electrons heavier are left out.", "In reality an actinide's 5f bands are much changed by spin–orbit coupling and by correlation, which are left out, so these figures are only a rough guide wherever those bands reach the Fermi level.", "These are the figures of the magnetic order that is given, and can change much with that order.", "The remaining notes are on the crystal's structure and ground state.", "Few compounds of Pa have been made, so a missing competing phase is likelier than usual.", "A partly filled 5f shell has several states in r²SCAN, and a calculation can end in one that is up to 0.1 eV per atom above the lowest, with another gap and another ranking of the magnetic orders. In our tests, r²SCAN's volumes for metals with moments on uranium, plutonium or americium ran from 6% too small to 15% too large.", "r²SCAN+rVV10 can give a metal moments that are too large, or that the real one lacks, and can choose the wrong order."], "caution": "Some of these results are doubtful; see the notes after them.", "structure": {"cell": {"a": 7.997, "b": 13.879, "c": 9.239, "beta": 106.85}, "sites": [["Cs", "2a", 0, 0, 0], ["Cs", "4g", 0, 0.3304, 0], ["Pa", "2d", 0, 0.5, 0.5], ["Pu", "4h", 0, 0.1667, 0.5], ["Te", "4i", 0.2397, 0, 0.6952], ["Te", "8j", 0.2272, 0.3374, 0.6942]], "relaxed_in": "r²SCAN+rVV10", "starting_structure": "a calculated one from the Alexandria database"}, "values": {"plasma_frequency_eV": 0.26, "rms_fermi_velocity_1e5_m_per_s": 0.28, "resistivity_times_mean_free_path_1e-16_ohm_m2": 230, "lowest_plasma_frequency_eV": 0.08, "highest_plasma_frequency_eV": 0.35, "resistivity_times_mean_free_path_along_best_axis_1e-16_ohm_m2": 143, "resistivity_times_mean_free_path_along_worst_axis_1e-16_ohm_m2": null, "spin_polarisation_of_current_percent": 100}, "ground_state": {"method": "r²SCAN+rVV10", "program": "dft", "energy_above_hull_meV_per_atom": 0, "magnetic_order": "ferromagnetic", "kind_of_order_is_decided_in_this_method": false}, "notes_on_the_results": {"notes": ["The plasma frequency is 0.35 eV along a, 0.28 along b and 0.08 normal to the ab plane, with a root mean square of 0.26.", "The resistivity times λ is 143 × 10⁻¹⁶ Ω m² along a, 179 along b and 2100 normal to the ab plane, with a harmonic mean of 230. A product of over 999 isn't given as a value, since it is only rough, and the k-mesh's noise can make it far too low.", "The mean plasma frequency is 0.26 eV for the majority spin and 0.00 eV for the minority spin, which add in squares. In these sums the two spins have 1.35 and 0.00 states per eV and atom. With one relaxation time, the current's spin polarisation is 100%, in favour of the majority spin.", "A plasma frequency under 0.2 eV may be mostly the k-mesh's noise.", "The remaining notes are on the crystal's structure and ground state.", "The ground state's moments on protactinium and plutonium are the spins alone, without the orbital moments that spin–orbit coupling brings. The real moments on protactinium and plutonium, and their order, may be quite different, and in many such metals they vanish.", "The magnetic order is undecided, since the states that were compared may fill their orbitals differently.", "The ground state's Fermi level lies less than 0.1 eV above a gap of about 0.4 eV, with 1 electron between them for every 12 atoms. DFT can miss strong correlation in the 5f bands of protactinium and plutonium, so the real states at the Fermi level may be quite different."]}, "run_times": {"this_property": ["r²SCAN+rVV10 single point with band energies, 5 runs (12 atoms, 200 k-points, spin-polarised): from 15 min (bands at 320 k-points) to 44 min (bands at 55 k-points) on 16 vCPUs, summing to 2.8 h.", "BoltzTraP2, band interpolation and Boltzmann transport, 3 runs (12 atoms, 11 bands): from 3 s (55 irreducible k-points) to 4 s (355 irreducible k-points) on 4 vCPUs (AMD EPYC), summing to 10 s.", "Together these used 44 vCPU-hours."]}}